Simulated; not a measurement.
{"formula": "NbCr4Sn", "space_group": "F-43m", "property": "optical response and colour of a metal", "method": {"name": "r²SCAN", "program": "dft", "known_error": "In our tests on 21 metals, its reflectance near 633 nm missed the measured one by 4 percentage points in the median, but by 19 to 28 in copper, TiN and AuAl₂, and in an earlier test by 38 in VN."}, "notes": ["The spectrum is that of independent particles, without local fields or spin–orbit coupling. The free electrons' damping isn't calculated, but taken as 0.1 eV. The transitions between bands are smeared by 0.1 eV, and their lifetimes, which would smooth peaks and dips, are left out.", "A reflectance is a flat surface's at normal incidence, and the colour is that of its mirror reflection in daylight. They and ε are means over polarisations. The film is free-standing and has that mean ε, and the sunlight is AM1.5G. The sphere is far smaller than the wavelength, and a value for a range is a mean over photon energy. The dip is the lowest clear local minimum from 390 to 750 nm, and its place is only rough.", "The lowest plasmon is taken as the first energy at which ε₁ rises through zero with an ε₂ under 2, or under 5 if that zero is sharp. The strongest peak of energy loss can lie far higher. Over 8 eV ε₁ often grazes zero, so the plasmon can be many eV wide, and another zero could have counted. Its energy hasn't been tested against measurement.", "The remaining notes are on the crystal's structure and ground state.", "r²SCAN puts the magnetic metals Cr, Fe and Co too low in energy beside many of their compounds, so one that has been made can seem unstable, most of all where that element is among its competing phases."], "values": {"unscreened_plasma_energy_of_free_electrons_eV": 4.38, "lowest_plasmon_eV": 19.38, "interband_onset_eV": null, "reflectance_percent": {"450 nm": 56, "550 nm": 65, "633 nm": 59, "650 nm": 60}, "permittivity_at_633_nm": {"ε1": 4.3, "ε2": 32}, "dip_in_reflectance": {"wavelength_nm": 440, "reflectance_percent": 56}, "interband_ε2": {"0.5 eV": 16, "0.75 eV": 24, "1 eV": 44, "1.25 eV": 57, "1.5 eV": 55, "2 eV": 33, "3 eV": 24, "5 eV": 12}, "colour_CIELAB": {"L*": 83, "a*": -5, "b*": 5, "C*": 7}, "sunlight_absorbed_by_an_opaque_piece_percent": 37, "daylight_through_a_10_nm_film_percent": 12, "absorption_of_a_small_sphere_in_water_um2_per_um3": {"400 to 700 nm": 9.6, "700 to 1350 nm": 2.6}, "mean_interband_ε2_from_800_to_2500_nm": 41}, "structure": {"cell": {"a": 6.921}, "sites": [["Nb", "4a", 0, 0, 0], ["Cr", "16e", 0.6251, 0.6251, 0.6251], ["Sn", "4c", 0.25, 0.25, 0.25]], "relaxed_in": "r²SCAN", "starting_structure": "a calculated one from the Alexandria database"}, "ground_state": {"method": "r²SCAN", "program": "dft", "energy_above_hull_meV_per_atom": 272, "magnetic_order": "none"}, "notes_on_the_results": {"notes": ["The mean ε₁ first rises through zero at 0.59 eV, but with an ε₂ of 27 that is too damped to count as a plasmon. The lowest zero that is sharp, or has little loss, is the plasmon at 19.38 eV.", "Up to 8 eV, the mean ε₂ of the transitions between bands has local peaks of 63 at 1.4 eV and 7.4 at 7.5 eV. It is already over 1 at 0.3 eV, the lowest energy that is looked at, so no onset is given. A clear window, in which it stays under 1 just above the plasmon, is looked for only where the plasmon lies under 5 eV.", "Between 0.5 and 5 eV, a small sphere of it in water absorbs with its most prominent peak at 3.34 eV, where its cross-section for each volume is 22 μm² per μm³ and ε is −2.6 + 16i. By 5 eV that cross-section has risen further, to 41. The sphere's plasmon needs ε₁ near −3.5 and a small ε₂."]}, "run_times": {"this_property": ["r²SCAN single point with independent-particle optics (6 atoms, 9×9×9 k-mesh, 95 bands, k·p interpolation between the k-points): 49 s on 4 vCPUs (Intel Xeon)."]}}